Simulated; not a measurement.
{"formula": "Ca2YAu2", "space_group": "P4/mbm", "property": "Bader charges", "method": {"name": "r²SCAN, with Bader's analysis of the density", "program": "our DFT code", "known_error": "In our tests on over 100 crystals, our DFT code's and VASP's mean charges of an element differed by 0.01 e in the median, and by about 0.3 e at most, in perchlorates, where our DFT code's match a calculation with all the electrons."}, "notes": ["A Bader charge is not an oxidation state: in a salt it's usually smaller, and in an alloy it also counts how the atoms share the space.", "Our own script averages the atoms' charges, and gives any maximum of the density on a bond between two like atoms of a non-metal or metalloid to those atoms.", "Electrons between the atoms, as in an electride, count as an atom's unless the density has a maximum there.", "The values leave out spin–orbit coupling."], "structure": {"cell": {"a": 7.76, "c": 4.39}, "sites": [["Ca", "4g", 0.1639, 0.6639, 0], ["Y", "2b", 0, 0, 0.5], ["Au", "4h", 0.3654, 0.8654, 0.5]], "relaxed_in": "r²SCAN", "starting_structure": "a calculated one from the Alexandria database"}, "values": {"mean_charges_e": {"Ca": 1.36, "Y": 0.93, "Au": -1.83}, "mean_basin_volumes_Å3": {"Ca": 14.9, "Y": 27.2, "Au": 37.6}}, "ground_state": {"method": "r²SCAN", "program": "our DFT code", "energy_above_hull_meV_per_atom": 50, "magnetic_order": "none"}, "run_times": {"this_property": ["Our DFT code, r²SCAN single point with Bader charges (10 atoms, 350 k-points): 26 s on 4 vCPUs (AMD EPYC)."]}}